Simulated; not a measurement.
{"material": "amorphous Ge₅₀Sn₁₀Te₂₃S₁₇", "nominal_atomic_percent": {"Ge": 50.0, "S": 17.0, "Sn": 10.0, "Te": 23.0}, "how_its_cells_were_made": "A learned potential (a NEP) cooled 6 melts of about 100 atoms (starting temperature 1200 K) at 0.7 K/ps, under 0.3 GPa, and another, PET-MAD, annealed them. VASP, in r²SCAN+rVV10 without spin, then relaxed each glass's atoms and volume at 0 K. The melts were cooled under a load, which was chosen to bring six trial glasses near their measured densities. So fast a quench leaves more disorder than a real glass has, and the composition may really crystallise or unmix.", "cell": "Number 1 of 6. One cell's values scatter about the glass's.", "atoms_in_the_cell": {"Ge": 50, "S": 17, "Sn": 10, "Te": 23}, "structure": {"method": "A learned potential's quench, last relaxed in r²SCAN+rVV10 by our DFT code.", "cubic_cell_side_angstrom": 13.889, "positions_angstrom": {"Ge": [[10.97, 6.96, 5.32], [4.12, 8.41, 8.92], [5.07, 13.36, 8.06], [9.7, 11.54, 4.02], [1.16, 1.37, 13.16], [6.32, 6.15, 7.22], [12.12, 9.01, 13.45], [9.99, 8.66, 9.17], [3.65, 13.43, 11.64], [7.15, 6.68, 1.54], [9.83, 8.64, 6.69], [7.08, 4.72, 5.21], [11.83, 5.42, 9.97], [11.69, 13.74, 8.14], [9.84, 12.1, 7.74], [13.74, 7.11, 9.68], [3.61, 2.71, 2.93], [3.71, 6.8, 4.58], [12.65, 5.26, 5.93], [9.7, 6.6, 10.52], [10.17, 0.03, 3.31], [5.09, 9.69, 11.85], [4.22, 9.35, 3.95], [11.4, 4.24, 7.8], [2.72, 10.47, 11.2], [9.52, 1.73, 5.1], [11.69, 9.58, 1.98], [2.38, 4.65, 8.16], [4.38, 12.08, 1.49], [13.8, 2.55, 2.43], [1.24, 12.38, 8.82], [7.12, 2.3, 5.4], [5.7, 8.71, 2.0], [10.88, 10.71, 5.99], [11.8, 1.19, 1.74], [6.43, 1.71, 7.7], [9.01, 10.85, 9.76], [7.3, 6.15, 12.96], [0.51, 3.87, 4.62], [10.62, 1.91, 7.35], [5.91, 10.19, 5.58], [6.51, 10.73, 9.96], [5.01, 10.57, 7.86], [6.35, 13.11, 2.84], [8.46, 4.25, 9.71], [5.08, 7.26, 12.57], [1.62, 7.99, 11.3], [5.44, 1.2, 3.92], [7.42, 11.94, 4.75], [9.29, 5.45, 4.34]], "S": [[4.33, 13.66, 5.37], [12.22, 0.12, 10.34], [0.44, 3.41, 0.32], [2.92, 0.28, 8.6], [9.24, 6.08, 2.17], [10.59, 3.57, 4.19], [12.2, 8.03, 3.68], [13.5, 12.92, 7.09], [9.56, 10.28, 2.16], [12.24, 13.76, 13.84], [12.08, 3.93, 11.59], [10.71, 2.81, 0.62], [8.01, 13.09, 6.66], [4.89, 13.68, 13.74], [4.01, 7.67, 0.78], [4.14, 6.89, 7.1], [9.15, 4.98, 7.59]], "Sn": [[8.46, 3.11, 1.75], [4.81, 2.28, 0.32], [1.76, 9.08, 1.61], [13.68, 2.19, 10.87], [10.26, 0.67, 12.37], [12.81, 11.21, 11.87], [13.39, 9.86, 5.42], [2.6, 4.79, 1.02], [2.0, 0.98, 6.14], [2.77, 11.81, 4.12]], "Te": [[7.55, 8.16, 5.5], [12.56, 9.47, 9.26], [0.72, 6.7, 7.16], [3.37, 2.36, 11.73], [9.86, 11.54, 12.14], [6.3, 10.57, 0.19], [5.6, 5.18, 3.05], [0.28, 7.29, 13.62], [13.42, 11.36, 2.86], [8.36, 0.07, 1.35], [5.77, 3.96, 9.0], [0.29, 2.8, 8.17], [10.01, 7.47, 12.99], [1.22, 6.07, 3.27], [2.37, 10.72, 6.96], [1.86, 11.26, 13.62], [6.17, 13.32, 10.62], [1.83, 0.72, 2.59], [7.17, 3.39, 12.95], [8.71, 1.45, 9.12], [3.52, 3.55, 5.9], [6.72, 7.62, 9.47], [3.2, 5.87, 11.35]]}}, "density": {"method": "The volume that VASP's r²SCAN+rVV10 gave after the learned potential's quench.", "known_error": "It was about 4% under the measured density in 32 chalcogenide glasses and films.", "g_per_cm3": 5.14}, "thermal_conductivity": {"method": "Calculated by the harmonic theory of Allen and Feldman, in r²SCAN+rVV10 without spin, by our plane-wave PAW DFT code. That relaxed the cell's atoms again at its volume, to 0.003 eV/Å, and found its force constants by perturbation theory, at 300 eV and Γ. They were interpolated to 4×4×4 wavevectors. The long-ranged forces of the Born charges are left out in this cell, where the filled and empty levels at that k-point, which may be a defect's, lie within 0.5 eV, and the levels there are smeared by 0.05 eV. A mode's diffusivity sums its couplings to the others by the heat flux, and we gave that sum's delta function a Gaussian's standard deviation of 0.43 meV, which is four spacings of the lower half of the modes. The modes have Bose–Einstein statistics, and the structure is frozen at every temperature. Anharmonicity, the long free paths of sound waves, any electrons' heat and a film's interfaces are left out.", "known_error": "It usually reads low, and it failed its check on changes. For about 35 chalcogenide glasses and films at room temperature, it gave a median of about 0.75 of the measured value, and 0.6 to 1.15 for eight in ten. Most bulk selenides read about 0.7, as did Ge₂Sb₂Te₅, the best-measured film, while one laboratory's films and two Te-rich glasses mostly read high. It followed the changes among bulk Ge–Ga–Se glasses, but among like tellurides it did worse than assuming none. Other temperatures are unchecked, and many such glasses soften or crystallise below 600 K.", "at_300_k_w_per_m_k": 0.201, "along_x_y_and_z_at_300_k_w_per_m_k": [0.201, 0.208, 0.192], "by_temperature_w_per_m_k": {"100 K": 0.177, "150 K": 0.191, "200 K": 0.196, "250 K": 0.199, "300 K": 0.201, "400 K": 0.202, "500 K": 0.203, "600 K": 0.203}}, "run_times": ["r²SCAN+rVV10 relaxation, perturbation theory and Allen–Feldman sums in our DFT code (100 atoms): 851 s on 16 vCPUs (AMD EPYC)."]}